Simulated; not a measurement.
{"series": "Ions by the loss of Cl from SbClX2, in the gas", "what_changes": "the ligand X", "about": "These values are gathered from the members' own records, and the series may have further members that aren't given here. A pair of members is compared in the methods that have both. The methods disagree on it if two put it in opposite orders, each by more than any stated margin, and it's otherwise too close to tell if one is within that margin. Signs are counted likewise. A percentage is null where the mean size is within the margin. Agreement between methods doesn't show that they're right.", "quantities": [{"quantity": "the threshold at 0 K of dissociative attachment, with the electron on what is lost, in eV", "methods_and_checks": ["A threshold is the least energy that an electron has to bring for the parts at rest, with no barrier or resonance calculated, and a negative one means that the step gives out energy. Single points in PySCF, in a triple-zeta basis with diffuse functions (quadruple zeta for CCSD(T)), on ωB97X-D3(BJ) structures, with a shared spin–orbit shift and, unless the value is vertical, zero-point energy. A member may never have been made. Each ion has the lowest form that any start reached. Other isomers weren't searched for, and may lie lower. Thresholds of attachment aren't checked against measurements."], "members": [{"member": "e⁻ + SbH2Cl → SbH2 + Cl⁻ (X = H)", "ωB97M-V": -0.38, "PBE0-D3(BJ)": -0.31, "r²SCAN-D4": -0.37, "B2GP-PLYP-D3(BJ)": -0.35, "CCSD(T)": -0.35}, {"member": "e⁻ + SbF2Cl → SbF2 + Cl⁻ (X = F)", "ωB97M-V": 0.01, "PBE0-D3(BJ)": 0.09, "r²SCAN-D4": 0.09, "B2GP-PLYP-D3(BJ)": 0.06, "CCSD(T)": 0.1}, {"member": "e⁻ + SbClBr2 → SbBr2 + Cl⁻ (X = Br)", "ωB97M-V": -0.32, "PBE0-D3(BJ)": -0.23, "r²SCAN-D4": -0.26, "B2GP-PLYP-D3(BJ)": -0.26, "CCSD(T)": -0.25}], "agreement": {"margin": 0.05, "all methods": {"on_each_member's_sign": {"agree": 2, "disagree": 0, "too_close_to_tell": 1}, "on_each_pair's_order": {"agree": 3, "disagree": 0}}, "PBE0-D3(BJ) against ωB97M-V": {"on_each_member's_sign": {"agree": 2, "disagree": 0, "too_close_to_tell": 1}, "on_each_pair's_order": {"agree": 3, "disagree": 0}, "mean_difference": 0.08, "mean_absolute_difference_as_percent_of_the_mean_size": 33.8, "mean_absolute_difference_in_changes_between_members_as_percent_of_their_mean_size": 5.1}, "r²SCAN-D4 against ωB97M-V": {"on_each_member's_sign": {"agree": 2, "disagree": 0, "too_close_to_tell": 1}, "on_each_pair's_order": {"agree": 3, "disagree": 0}, "mean_difference": 0.05, "mean_absolute_difference_as_percent_of_the_mean_size": 21.1, "mean_absolute_difference_in_changes_between_members_as_percent_of_their_mean_size": 17.9}, "B2GP-PLYP-D3(BJ) against ωB97M-V": {"on_each_member's_sign": {"agree": 2, "disagree": 0, "too_close_to_tell": 1}, "on_each_pair's_order": {"agree": 3, "disagree": 0}, "mean_difference": 0.0467, "mean_absolute_difference_as_percent_of_the_mean_size": 19.7, "mean_absolute_difference_in_changes_between_members_as_percent_of_their_mean_size": 7.7}, "CCSD(T) against ωB97M-V": {"on_each_member's_sign": {"agree": 2, "disagree": 0, "too_close_to_tell": 1}, "on_each_pair's_order": {"agree": 3, "disagree": 0}, "mean_difference": 0.0633, "mean_absolute_difference_as_percent_of_the_mean_size": 26.8, "mean_absolute_difference_in_changes_between_members_as_percent_of_their_mean_size": 15.4}}}, {"quantity": "the threshold at 0 K of dissociative ionisation, in eV", "methods_and_checks": ["A threshold is the least energy that an electron has to bring for the parts at rest, with no barrier or resonance calculated, and a negative one means that the step gives out energy. Single points in PySCF, in a triple-zeta basis with diffuse functions (quadruple zeta for CCSD(T)), on ωB97X-D3(BJ) structures, with a shared spin–orbit shift and, unless the value is vertical, zero-point energy. A member may never have been made. Each ion has the lowest form that any start reached. Other isomers weren't searched for, and may lie lower. The check that follows covers only the members that are marked as within it. On 16 measured thresholds of dissociative ionisation (of halomethanes, three hydrides and three carbonyls), ωB97M-V is off by a mean of 0.25 eV (2.1%), which passes the limit of 3% that was set beforehand, as do its trends."], "members": [{"member": "e⁻ + SbH2Cl → SbH2⁺ + Cl + 2 e⁻ (X = H)", "ωB97M-V": 11.83, "PBE0-D3(BJ)": 11.94, "r²SCAN-D4": 12.07, "B2GP-PLYP-D3(BJ)": 11.77, "CCSD(T)": 11.77}, {"member": "e⁻ + SbF2Cl → SbF2⁺ + Cl + 2 e⁻ (X = F)", "ωB97M-V": 12.26, "PBE0-D3(BJ)": 12.31, "r²SCAN-D4": 12.37, "B2GP-PLYP-D3(BJ)": 12.19, "CCSD(T)": 12.21}, {"member": "e⁻ + SbClBr2 → SbBr2⁺ + Cl + 2 e⁻ (X = Br)", "ωB97M-V": 11.42, "PBE0-D3(BJ)": 11.39, "r²SCAN-D4": 11.41, "B2GP-PLYP-D3(BJ)": 11.3, "CCSD(T)": 11.35}], "agreement": {"margin": 0.05, "all methods": {"on_each_member's_sign": {"agree": 3, "disagree": 0}, "on_each_pair's_order": {"agree": 3, "disagree": 0}}, "PBE0-D3(BJ) against ωB97M-V": {"on_each_member's_sign": {"agree": 3, "disagree": 0}, "on_each_pair's_order": {"agree": 3, "disagree": 0}, "mean_difference": 0.0433, "mean_absolute_difference_as_percent_of_the_mean_size": 0.5, "mean_absolute_difference_in_changes_between_members_as_percent_of_their_mean_size": 16.7}, "r²SCAN-D4 against ωB97M-V": {"on_each_member's_sign": {"agree": 3, "disagree": 0}, "on_each_pair's_order": {"agree": 3, "disagree": 0}, "mean_difference": 0.113, "mean_absolute_difference_as_percent_of_the_mean_size": 1.0, "mean_absolute_difference_in_changes_between_members_as_percent_of_their_mean_size": 29.8}, "B2GP-PLYP-D3(BJ) against ωB97M-V": {"on_each_member's_sign": {"agree": 3, "disagree": 0}, "on_each_pair's_order": {"agree": 3, "disagree": 0}, "mean_difference": -0.0833, "mean_absolute_difference_as_percent_of_the_mean_size": 0.7, "mean_absolute_difference_in_changes_between_members_as_percent_of_their_mean_size": 7.1}, "CCSD(T) against ωB97M-V": {"on_each_member's_sign": {"agree": 3, "disagree": 0}, "on_each_pair's_order": {"agree": 3, "disagree": 0}, "mean_difference": -0.06, "mean_absolute_difference_as_percent_of_the_mean_size": 0.5, "mean_absolute_difference_in_changes_between_members_as_percent_of_their_mean_size": 2.4}}}, {"quantity": "the threshold at 0 K of dissociative attachment, with the electron on what remains, in eV", "methods_and_checks": ["A threshold is the least energy that an electron has to bring for the parts at rest, with no barrier or resonance calculated, and a negative one means that the step gives out energy. Single points in PySCF, in a triple-zeta basis with diffuse functions (quadruple zeta for CCSD(T)), on ωB97X-D3(BJ) structures, with a shared spin–orbit shift and, unless the value is vertical, zero-point energy. A member may never have been made. Each ion has the lowest form that any start reached. Other isomers weren't searched for, and may lie lower. Thresholds of attachment aren't checked against measurements."], "members": [{"member": "e⁻ + SbH2Cl → SbH2⁻ + Cl (X = H)", "ωB97M-V": 1.88, "PBE0-D3(BJ)": 1.91, "r²SCAN-D4": 1.92, "B2GP-PLYP-D3(BJ)": 1.92, "CCSD(T)": 1.84}, {"member": "e⁻ + SbF2Cl → SbF2⁻ + Cl (X = F)", "ωB97M-V": 2.19, "PBE0-D3(BJ)": 2.27, "r²SCAN-D4": 2.39, "B2GP-PLYP-D3(BJ)": 2.23, "CCSD(T)": 2.22}, {"member": "e⁻ + SbClBr2 → SbBr2⁻ + Cl (X = Br)", "note": "The methods disagree on the spin of SbBr2⁻: the singlet is lower in ωB97M-V, by up to 0.03 eV. The relaxed SbBr2⁻ is taken as the triplet in every method.", "ωB97M-V": 1.31, "PBE0-D3(BJ)": 1.31, "r²SCAN-D4": 1.32, "B2GP-PLYP-D3(BJ)": 1.3, "CCSD(T)": 1.28}], "agreement": {"margin": 0.05, "all methods": {"on_each_member's_sign": {"agree": 3, "disagree": 0}, "on_each_pair's_order": {"agree": 3, "disagree": 0}}, "PBE0-D3(BJ) against ωB97M-V": {"on_each_member's_sign": {"agree": 3, "disagree": 0}, "on_each_pair's_order": {"agree": 3, "disagree": 0}, "mean_difference": 0.0367, "mean_absolute_difference_as_percent_of_the_mean_size": 2.0, "mean_absolute_difference_in_changes_between_members_as_percent_of_their_mean_size": 9.1}, "r²SCAN-D4 against ωB97M-V": {"on_each_member's_sign": {"agree": 3, "disagree": 0}, "on_each_pair's_order": {"agree": 3, "disagree": 0}, "mean_difference": 0.0833, "mean_absolute_difference_as_percent_of_the_mean_size": 4.6, "mean_absolute_difference_in_changes_between_members_as_percent_of_their_mean_size": 21.6}, "B2GP-PLYP-D3(BJ) against ωB97M-V": {"on_each_member's_sign": {"agree": 3, "disagree": 0}, "on_each_pair's_order": {"agree": 3, "disagree": 0}, "mean_difference": 0.0233, "mean_absolute_difference_as_percent_of_the_mean_size": 1.7, "mean_absolute_difference_in_changes_between_members_as_percent_of_their_mean_size": 5.7}, "CCSD(T) against ωB97M-V": {"on_each_member's_sign": {"agree": 3, "disagree": 0}, "on_each_pair's_order": {"agree": 3, "disagree": 0}, "mean_difference": -0.0133, "mean_absolute_difference_as_percent_of_the_mean_size": 1.9, "mean_absolute_difference_in_changes_between_members_as_percent_of_their_mean_size": 8.0}}}]}